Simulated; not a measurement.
{"formula": "MgFeGe", "space_group": "P4/nmm", "property": "magnetic ground state among collinear orders", "method": {"name": "r²SCAN", "program": "dft", "known_error": "On metals of V to Ni other than oxides and halides in our tests, it told rightly whether a magnet has a net moment or is an antiferromagnet in 82 of 96, made strong magnets' net moments 14% too large on average, and gave moments to 13 of 22 that have no magnetic order. Its competing phases and elements may have used any of our builds. Put on one zero, their energies agreed within 0.13 meV per atom in nine of ten, but about one magnetic run in fifty ended in another state."}, "notes": ["The moments are spins alone, and a site's is that within a sphere whose radius is about 0.4 of its atom's shortest bond.", "Moments that are too large can reverse the polarisation's sign, as they do in iron.", "r²SCAN puts the magnetic metals Cr, Fe and Co too low in energy beside many of their compounds, so one that has been made can seem unstable, most of all where that element is among its competing phases.", "In our tests r²SCAN made most magnetic metals' net moments too large, a few by over half. A weak moment can be several times too large, and even a large one may not be real."], "caution": "Some of these results are doubtful; see the notes after them.", "values": {"magnetic_order": "ferromagnetic", "kind_of_order_is_decided_in_this_method": true, "net_moment_μB_per_formula_unit": 2.51, "magnetisation_T": 0.61, "site_moments_μB": {"Fe": 2.69, "Ge": -0.08}, "spin_polarisation_at_fermi_level_percent": -9, "list_of_orders": [{"order": "parallel spins", "energy_meV_per_magnetic_atom": 0}, {"order": "spins opposed in none of the Fe–Fe pairs at 2.70 Å, none at 3.82 Å and all at 6.60 Å", "energy_meV_per_magnetic_atom": 4.2}, {"order": "spins opposed in half of the Fe–Fe pairs at 2.70 Å, half at 3.82 Å and all at 6.60 Å", "energy_meV_per_magnetic_atom": 74}, {"order": "spins opposed in half of the Fe–Fe pairs at 2.70 Å, all at 3.82 Å and all at 6.60 Å", "energy_meV_per_magnetic_atom": 79}, {"order": "spins opposed in all of the Fe–Fe pairs at 2.70 Å, none at 3.82 Å and none at 6.60 Å", "energy_meV_per_magnetic_atom": 216}]}, "structure": {"origin_choice": 2, "cell": {"a": 3.816, "c": 6.598}, "sites": [["Mg", "2c", 0.25, 0.25, 0.3361], ["Fe", "2a", 0.75, 0.25, 0], ["Ge", "2c", 0.25, 0.25, 0.753]], "relaxed_in": "r²SCAN", "starting_structure": "a calculated one, made by putting other elements into a structure from the Materials Project or the Crystallography Open Database and relaxing it with the learned potential PET-OMat"}, "ground_state": {"method": "r²SCAN", "program": "dft", "energy_above_hull_meV_per_atom": 43}, "notes_on_the_results": {"notes": ["By their coarse meshes of k-points, the list's energies can be several meV off.", "The polarisation is averaged over about 0.1 eV, and is negative since it favours the minority spin.", "This is the lowest state found from 11 collinear starts. The list's distances and energies, per Fe, are from rougher runs with fewer k-points, on the structure relaxed from parallel spins. With the full k-points, and relaxed only where that promised a gain, the best other state lies 6.4 meV per Fe higher. The list leaves out further states, from +82 up."]}}